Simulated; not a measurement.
{"formula": "Ba2YMn2F11", "space_group": "P3_2", "property": "orbital make-up of the electronic states", "method": {"name": "r²SCAN+U (U = 1.7 eV on Mn), with Löwdin's projections of the states", "program": "our DFT code", "known_error": "In our tests on eleven compounds of Cr to Ni, VASP's U, which acts on other orbitals than our DFT code's, gave the d states 1 to 9 points more of the valence edge, in one made the lowest empty state another band's, and moved the d states' centre up by up to 0.4 eV and the anion's p down by up to 0.6 in the five where those were compared, while another choice of orbitals often changes a share by 10 to 60% of itself."}, "notes": ["Our DFT code projects the states on free atoms' orbitals, made orthogonal by Löwdin's method, and our own script averages over energy, so counts and shares are approximate.", "A shell's centre is the mean energy of the middle 80% of its filled states, over all its element's atoms, and its marks are the means around their 10% and 90% points. Its count includes its share of the bonds, so a formally empty shell has one too.", "What a shell has below the lowest energy that is counted, as in the 2s bands of N, O and F, is left out, so its count can be short.", "Energies are from the valence-band top, and states are counted down to −12 eV, or −17 for Ba 5p. A shell may have gaps between its marks, so its centre is a mean and needn't be a level. Weight in a distant band can pull a mark far out, and the centre too.", "The U lowers the filled states of the shell that it acts on and raises the empty ones, so these figures depend on its size.", "The shares of the highest filled and the lowest empty state are means over any states that are degenerate with them. Those within 0.3 eV can differ, since a flatter band nearby can outweigh that state.", "The empty d shell of Ba is projected on for the shares, and not for the counts.", "The d shells of Ba and Y are wide enough to take in part of the neighbours' states, so their weight in the filled states can be too high.", "These states are calculated without spin–orbit coupling, which would split Ba 5p.", "The remaining notes are on the crystal's structure and ground state.", "In our tests on five chlorides and bromides, the gap in r²SCAN with a U was up to 1.5 eV too narrow. We have tested no fluoride, whose gap may be several eV too narrow.", "r²SCAN+U can choose the wrong magnetic order, or give one to a crystal that really has none."], "caution": "Some of these results are doubtful; see the notes after them.", "values": {"filled_shells": {"Ba 5p": {"electrons_per_atom": 5.9, "centre_eV": -11.21, "lower_mark_eV": -11.3, "upper_mark_eV": -10.0}, "Y 4d": {"electrons_per_atom": 1.0, "centre_eV": -5.12, "lower_mark_eV": -5.9, "upper_mark_eV": -4.0}, "Mn 3d": {"electrons_per_atom": 5.1, "centre_eV": -2.16, "lower_mark_eV": -5.2, "upper_mark_eV": -0.5}, "F 2p": {"electrons_per_atom": 5.7, "centre_eV": -4.22, "lower_mark_eV": -5.6, "upper_mark_eV": -3.1}}, "shares_within_0.3_eV_of_the_valence_band_top_percent": {"Mn 3d": 66, "F 2p": 31, "Ba 5d": 1, "the rest": 3}, "shares_within_0.3_eV_of_the_conduction_band_bottom_percent": {"Mn 3d": 9, "Y 4d": 5, "Ba 5d": 3, "F 2p": 3, "the rest": 80}, "shares_of_the_highest_filled_state_percent": {"Mn 3d": 65, "F 2p": 32, "the rest": 3}, "shares_of_the_lowest_empty_state_percent": {"Y 4d": 4, "Ba 5d": 3, "Mn 3d": 3, "F 2p": 2, "the rest": 88}}, "structure": {"cell": {"a": 7.866, "c": 13.421}, "sites": [["Ba", "3a", 0.0183, 0.1498, 0], ["Ba", "3a", 0.211, 0.4985, 0.5311], ["Y", "3a", 0.566, 0.2212, 0.0924], ["Mn", "3a", 0.0648, 0.7307, 0.098], ["Mn", "3a", 0.3999, 0.0478, 0.5876], ["F", "3a", -0.0069, 0.6486, 0.7296], ["F", "3a", 0.0946, 0.6516, 0.2434], ["F", "3a", 0.1754, 0.3144, 0.1978], ["F", "3a", 0.1179, 0.0547, 0.8163], ["F", "3a", 0.2706, 0.6693, 0.0469], ["F", "3a", 0.2868, 0.0426, 0.0143], ["F", "3a", 0.2791, 0.2199, 0.6231], ["F", "3a", 0.3762, -0.0062, 0.1953], ["F", "3a", 0.5004, 0.1079, 0.4324], ["F", "3a", 0.4941, 0.0761, 0.7389], ["F", "3a", 0.6457, 0.3054, 0.9208]], "relaxed_in": "r²SCAN+U (U = 1.7 eV on Mn)", "starting_structure": "a calculated one from the Materials Project"}, "ground_state": {"method": "r²SCAN+U", "program": "our DFT code", "energy_above_hull_meV_per_atom": 62, "magnetic_order": "ferrimagnetic"}, "notes_on_the_results": {"notes": ["The highest energy at which Ba 5p holds most of the states is −10.94 eV, and the next band begins 4.80 eV above that.", "The rest of the states lies in shells that aren't named, such as most elements' outer s, or in no orbital, as between the atoms. At the conduction-band bottom it is so large that the named shells are a poor description. Most metals' empty p shells aren't projected on, so their neighbours' counts and shares take in part of that weight.", "The remaining notes are on the crystal's structure and ground state.", "The crystal's relaxation moved far from the starting structure.", "Its opposed Mn moments are equal, as in an antiferromagnet, and it counts as ferrimagnetic only because no symmetry relates their sites."]}, "run_times": {"this_property": ["Our DFT code, r²SCAN+U single point with density of states, 2 runs (48 atoms, 48 k-points, 320-point k-mesh for the density of states, spin-polarised): 13 to 16 min each on 16 vCPUs (Intel Xeon).", "Of these, the runs added for the analysis of the shells (methods run: r²SCAN+U) used 4.3 vCPU-hours.", "Of these, the runs added for the analysis of the band edges (methods run: r²SCAN+U) used 3.5 vCPU-hours.", "A calculation may also rest on runs that weren't added for it."]}}